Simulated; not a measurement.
{"formula": "TiAg4Zn5", "space_group": "P4/mmm", "property": "orbital make-up of the electronic states", "method": {"name": "r²SCAN, with Löwdin's projections of the states", "program": "our DFT code", "known_error": "In our tests on 61 crystals, our DFT code and VASP agreed within 0.05 eV on a centre and 1 point on a share nine times in ten, but another choice of orbitals often changes a share by 10 to 60% of itself, and typically moves a centre by 0.1 eV, or by 0.3 for an early metal's d and 0.7 for a metal's p."}, "notes": ["Our DFT code projects the states on free atoms' orbitals, made orthogonal by Löwdin's method, and our own script averages over energy, so counts and shares are approximate.", "A shell's centre is the mean energy of the middle 80% of its filled states, over all its element's atoms, and its marks are the means around their 10% and 90% points. Its count includes its share of the bonds, so a formally empty shell has one too.", "In our tests against measurement (in arXiv:1505.05245 and arXiv:2007.11150), r²SCAN put the d states of Zn and Cd 1.6 to 3.2 eV too high.", "Energies are from the Fermi level, and states are counted down to −12 eV, or −17 for Ti 3d and Zn 3d. A shell may have gaps between its marks, so its centre is a mean and needn't be a level. Weight in a distant band can pull a mark far out, and the centre too.", "Densities of states are of both spins, and are converged to about 5%, except beside narrow peaks and in dips. Those at the Fermi level are averaged over about 0.1 eV, so beside a steep edge they take in its tail.", "The remaining notes are on the crystal's structure and ground state.", "r²SCAN can give a metal moments that are too large, or that the real one lacks, and can choose the wrong order."], "caution": "Some of these results are doubtful; see the notes after them.", "structure": {"cell": {"a": 2.898, "c": 18.485}, "sites": [["Ti", "1a", 0, 0, 0], ["Ag", "2g", 0, 0, 0.201], ["Ag", "2g", 0, 0, 0.4003], ["Zn", "1d", 0.5, 0.5, 0.5], ["Zn", "2h", 0.5, 0.5, 0.1013], ["Zn", "2h", 0.5, 0.5, 0.3003]], "relaxed_in": "r²SCAN", "starting_structure": "a calculated one from the Alexandria database"}, "values": {"filled_shells": {"Ti 3d": {"electrons_per_atom": 3.2, "centre_eV": -1.56, "lower_mark_eV": -4.2, "upper_mark_eV": -0.3}, "Ag 4d": {"electrons_per_atom": 9.9, "centre_eV": -5.35, "lower_mark_eV": -6.9, "upper_mark_eV": -4.3}, "Zn 3d": {"electrons_per_atom": 10.0, "centre_eV": -7.69, "lower_mark_eV": -8.1, "upper_mark_eV": -6.9}}, "states_at_the_fermi_level_per_eV_per_atom": 0.3, "mean_states_per_eV_per_atom_in_ranges_from_the_fermi_level": {"−1.5 to 0 eV": 0.37, "−0.3 to 0 eV": 0.32, "0 to 0.3 eV": 0.31, "0 to 1.5 eV": 0.33}, "shares_at_the_fermi_level_percent": {"Ti 3d": 29, "Ag 4d": 5, "Zn 3d": 1, "the rest": 65}, "states_at_the_fermi_level_per_eV_per_atom_of_its_element": {"Ti 3d": 0.89, "Ag 4d": 0.035, "Zn 3d": 0.006}}, "ground_state": {"method": "r²SCAN", "program": "our DFT code", "energy_above_hull_meV_per_atom": 40, "magnetic_order": "ferromagnetic", "kind_of_order_is_decided_in_this_method": false}, "notes_on_the_results": {"notes": ["Within 1.5 eV of the Fermi level the density of states, per eV and atom and averaged over about 0.1 eV, is highest (0.47) at the lower end of that range. Within 1.5 eV of the Fermi level it is lowest (0.29) at +1.10 eV.", "The rest of the states lies in shells that aren't named, such as most elements' outer s, or in no orbital, as between the atoms. At the Fermi level it is so large that the named shells are a poor description. Most metals' empty p shells aren't projected on, so their neighbours' counts and shares take in part of that weight.", "The remaining notes are on the crystal's structure and ground state.", "The magnetic order is undecided, since the lowest states are too close to rank with confidence."]}, "run_times": {"this_property": ["Our DFT code, r²SCAN single point with density of states (10 atoms, 432 k-points, 2,116-point k-mesh for the density of states, spin-polarised): 45 s on 16 vCPUs (AMD EPYC)."]}}